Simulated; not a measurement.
{"formula": "K2AgVS4", "space_group": "Fddd", "property": "an insulator's quasiparticle gap, as photoemission measures it", "method": {"name": "G₀W₀, starting from the crystal as relaxed in r²SCAN+rVV10", "program": "dft", "settings": {"start": "HSE06"}, "as_run": ["G₀W₀ from HSE06, by the DFT code, on the structure that r²SCAN+rVV10 relaxed in the DFT code, with the screening's full dependence on frequency and without spin–orbit coupling or phonons."], "by_quantity": ["band gap, least direct gap: G₀W₀ from HSE06"], "in_general": "One step of many-body perturbation theory corrects a starting functional's band edges for screened exchange and correlation. Excitons, phonons and spin–orbit coupling, which usually lower absorption edges, are left out. Started from r²SCAN it averaged 0.1 eV above 24 simple solids' measured gaps, and started from HSE06 0.3, scattering by 0.2. From r²SCAN, shallow filled d levels left gaps too narrow, by 1.4 eV in CuCl and 0.5 in ZnO, probably partly because our basis is incomplete. The DFT code calculates the quasiparticle levels. Our own scripts extrapolate them in plane waves and k-points, interpolate the corrections onto the crystal's denser bands, and for heavy atoms may estimate spin–orbit coupling from its effect in r²SCAN."}, "notes": ["G₀W₀ from HSE06, by the DFT code, on the structure that r²SCAN+rVV10 relaxed in the DFT code, with the screening's full dependence on frequency and without spin–orbit coupling or phonons."], "caution": "Some of these results are doubtful; see the notes after them.", "structure": {"origin_choice": 2, "cell": {"a": 5.765, "b": 12.811, "c": 21.943}, "sites": [["K", "16g", 0.125, 0.125, 0.443], ["Ag", "8a", 0.125, 0.125, 0.125], ["V", "8b", 0.125, 0.125, 0.625], ["S", "32h", 0.0787, 0.2733, 0.9332]], "relaxed_in": "r²SCAN+rVV10", "starting_structure": "a measured one from the Crystallography Open Database"}, "values": {"band_gap_by_G₀W₀_from_HSE06_in_eV": 2.83, "least_direct_gap_by_G₀W₀_from_HSE06_in_eV": 2.94, "excess_of_the_least_direct_gap_over_the_band_gap_by_G₀W₀_from_HSE06_in_eV": 0.11}, "notes_on_the_results": {"notes": ["Band gap by G₀W₀: 2.83 eV, indirect, from a point near k = (0.49, 0, 0) to Γ. The least direct gap is 2.94 eV, at a point near k = (0.47, 0, 0). Here k is in the reciprocal axes of the conventional cell.", "In HSE06, G₀W₀'s two edge states lie 2.32 eV apart. With bare exact exchange in place of HSE06's exchange and correlation they would lie 10.5 eV apart, so screening takes back 7.7 eV. The quasiparticles' weights Z are 0.77 at the top and 0.73 at the bottom.", "Convergence: 15 k-points, with the screening and the empty bands cut off at 100 eV, give an unconverged 3.13 eV. Extrapolating the mesh, from 9 and 15 points, changes that by 0.00 eV. Extrapolating the basis, by runs with harder PAW files and cutoffs of up to 260 eV on a coarser mesh, from r²SCAN, and by a remainder that is fitted to higher cutoffs in small cells, changes it by −0.30 eV. An edge lies between the mesh's points, where the correction is interpolated. The numerical error is about ±0.07 eV, mostly from the basis."], "on_the_method": {"caveats": ["An edge lies between the mesh's points, where the correction is interpolated. The numerical error is about ±0.07 eV, mostly from the basis."], "uncertainty_of_the_calculation": {"band gap": "0.07 eV"}}}, "run_times": {"this_calculation": ["G₀W₀@HSE06 quasiparticle energies with their ground state, 2 runs (16 atoms, 994 bands, 100 eV screening cutoff): 31 s (9 k-points) and 66 s (15 k-points) on 16 vCPUs (Intel Xeon).", "G₀W₀@r²SCAN quasiparticle energies with their ground state, 2 runs (16 atoms, 3 k-points): 22 s (994 bands, 100 eV screening cutoff) and 43 s (1,064 bands, 105 eV screening cutoff) on 4 vCPUs (AMD EPYC).", "G₀W₀@r²SCAN quasiparticle energies with their ground state (16 atoms, 3 k-points, 2,024 bands, 165 eV screening cutoff): 21 s on 16 vCPUs (AMD EPYC).", "G₀W₀@r²SCAN quasiparticle energies with their ground state (16 atoms, 3 k-points, 3,931 bands, 260 eV screening cutoff): 57 s on 60 vCPUs (AMD EPYC).", "r²SCAN+rVV10 single point with band energies (16 atoms, 32 k-points, bands at 5 k-points): 10 s on 4 vCPUs (AMD EPYC).", "r²SCAN single point, 2 runs (16 atoms): 11 s (32 k-points) and 20 s (120 k-points) on 4 vCPUs (AMD EPYC).", "r²SCAN single point with band energies (16 atoms, 32 k-points, bands at 43 k-points): 10 s on 16 vCPUs (AMD EPYC).", "r²SCAN single point with band energies, 3 runs (16 atoms, 32 k-points): from 10 s (bands at 1 k-point) to 16 s (bands at 28 k-points) on 4 vCPUs (AMD EPYC), summing to 41 s.", "r²SCAN+SOC single point with band energies (16 atoms, 32 k-points, with a search for the band edges over many further k-points): 14 s on 16 vCPUs (AMD EPYC).", "Together these used 1.7 vCPU-hours."]}}